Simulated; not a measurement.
{"formula": "La4Y3In4", "space_group": "Immm", "property": "orbital make-up of the electronic states", "method": {"name": "r²SCAN, with Löwdin's projections of the states", "program": "our DFT code", "known_error": "In our tests on 61 crystals, our DFT code and VASP agreed within 0.05 eV on a centre and 1 point on a share nine times in ten, but another choice of orbitals often changes a share by 10 to 60% of itself, and typically moves a centre by 0.1 eV, or by 0.3 for an early metal's d and 0.7 for a metal's p."}, "notes": ["Our DFT code projects the states on free atoms' orbitals, made orthogonal by Löwdin's method, and our own script averages over energy, so counts and shares are approximate.", "A shell's centre is the mean energy of the middle 80% of its filled states, over all its element's atoms, and its marks are the means around their 10% and 90% points. Its count includes its share of the bonds, so a formally empty shell has one too.", "Energies are from the Fermi level, and states are counted down to −12 eV, or −17 for La 5d, Y 4d, In 5s and In 5p. A shell may have gaps between its marks, so its centre is a mean and needn't be a level. Weight in a distant band can pull a mark far out, and the centre too.", "Densities of states are of both spins, and are converged to about 5%, except beside narrow peaks and in dips. Those at the Fermi level are averaged over about 0.1 eV, so beside a steep edge they take in its tail.", "The rest of the states lies in shells that aren't named, such as most elements' outer s, or in no orbital, as between the atoms. Most metals' empty p shells aren't projected on, so their neighbours' counts and shares take in part of that weight.", "The d shells of La and Y are wide enough to take in part of the neighbours' states, so their weight in the filled states and at the Fermi level can be too high.", "The f shell of La is empty in the free atom, so its count is mixed in from other states, and its weight in the filled states and at the Fermi level depends much on the projection.", "These states are calculated without spin–orbit coupling, which would split In 5p."], "values": {"filled_shells": {"La 5d": {"electrons_per_atom": 2.3, "centre_eV": -1.09, "lower_mark_eV": -3.9, "upper_mark_eV": -0.3}, "La 4f": {"electrons_per_atom": 0.1, "centre_eV": -0.76, "lower_mark_eV": -2.4, "upper_mark_eV": -0.1}, "Y 4d": {"electrons_per_atom": 1.9, "centre_eV": -1.31, "lower_mark_eV": -4.7, "upper_mark_eV": -0.2}, "In 5s": {"electrons_per_atom": 1.2, "centre_eV": -5.34, "lower_mark_eV": -6.3, "upper_mark_eV": -3.3}, "In 5p": {"electrons_per_atom": 2.3, "centre_eV": -1.4, "lower_mark_eV": -3.4, "upper_mark_eV": -0.4}}, "states_at_the_fermi_level_per_eV_per_atom": 0.78, "mean_states_per_eV_per_atom_in_ranges_from_the_fermi_level": {"−1.5 to 0 eV": 1.07, "−0.3 to 0 eV": 0.83, "0 to 0.3 eV": 0.78, "0 to 1.5 eV": 1.05}, "shares_at_the_fermi_level_percent": {"La 5d": 39, "Y 4d": 32, "In 5p": 18, "La 4f": 4, "In 5s": 1, "the rest": 5}, "states_at_the_fermi_level_per_eV_per_atom_of_its_element": {"La 5d": 0.84, "La 4f": 0.094, "Y 4d": 0.92, "In 5s": 0.021, "In 5p": 0.39}}, "structure": {"cell": {"a": 3.618, "b": 9.592, "c": 19.864}, "sites": [["La", "8l", 0, 0.3355, 0.3368], ["Y", "2a", 0, 0, 0], ["Y", "4j", 0.5, 0, 0.4109], ["In", "4h", 0, 0.2228, 0.5], ["In", "4i", 0, 0, 0.282]], "relaxed_in": "r²SCAN", "starting_structure": "a calculated one from the Alexandria database"}, "ground_state": {"method": "r²SCAN", "program": "our DFT code", "energy_above_hull_meV_per_atom": 79, "magnetic_order": "none"}, "notes_on_the_results": {"notes": ["Within 1.5 eV of the Fermi level the density of states, per eV and atom and averaged over about 0.1 eV, is highest (1.53) at −0.75 eV. It stays above half of that from −1.43 to −0.12 eV. Within 1.5 eV of the Fermi level it is lowest (0.61) at +0.35 eV."]}, "run_times": {"this_property": ["Our DFT code, r²SCAN single point with density of states (11 atoms, 10×10×10 k-mesh, 18×18×18 k-mesh for the density of states): 3.5 min on 16 vCPUs (AMD EPYC)."]}}